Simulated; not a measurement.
{"formula": "C2H6MnO6", "space_group": "P2_1/c", "property": "effective masses", "method": {"name": "r²SCAN+U+rVV10 without spin–orbit coupling or phonons, as the bare bands' conductivity masses, averaged over each edge's carriers at 300 K", "program": "The DFT code and BoltzTraP2 26.3.1"}, "notes": ["A carrier's mass is the harmonic mean over directions.", "The distance to the next band is the least at one k-point, among the states within 0.1 eV of the edge.", "The moments are held in their order, which a real crystal may have lost at 300 K. Another order, even of nearly the same energy, can halve or double a heavy mass.", "Values are capped at 50 mₑ. A heavier mass is only rough, and the interpolation's noise can make it far too light.", "These masses can depend strongly on the U, and with the same U two codes differed by a quarter in one of our tests. Real carriers in such a crystal may hop as small polarons, which are left out.", "Coordinates of k are in the reciprocal axes of the conventional cell.", "The remaining notes are on the crystal's structure and ground state.", "In our tests on oxides of divalent Mn or Ni, the gap in r²SCAN with a U was mostly too narrow, by up to 1.8 eV.", "r²SCAN+U+rVV10 can choose the wrong magnetic order, or give one to a crystal that really has none."], "caution": "Some of these results are doubtful; see the notes after them.", "structure": {"cell": {"a": 8.724, "b": 7.045, "c": 9.565, "beta": 98}, "sites": [["Mn", "2a", 0, 0, 0], ["Mn", "2d", 0.5, 0, 0.5], ["H", "4e", 0.0441, 0.1516, 0.2777], ["H", "4e", 0.1658, 0.0424, 0.624], ["H", "4e", 0.2086, 0.1027, 0.2347], ["H", "4e", 0.262, 0.6282, 0.4496], ["H", "4e", 0.2988, 0.088, 0.9815], ["H", "4e", 0.4031, 0.7572, 0.7494], ["C", "4e", 0.1658, 0.5974, 0.0726], ["C", "4e", 0.481, 0.1902, 0.2083], ["O", "4e", 0.0566, 0.7092, 0.0867], ["O", "4e", 0.0999, 0.1253, 0.1971], ["O", "4e", 0.2262, 0.002, 0.9249], ["O", "4e", 0.2759, 0.6361, 0.0041], ["O", "4e", 0.4111, 0.088, 0.2866], ["O", "4e", 0.4261, 0.2624, 0.5845]], "relaxed_in": "r²SCAN+U+rVV10 (U = 1.7 eV on Mn)", "starting_structure": "a measured one from the Crystallography Open Database"}, "values": {"electron_mass_mₑ": 6.9, "electron_masses_by_direction_mₑ": {"at 4° from the normal to the ab plane": 3.8, "along b": 7.1, "at 4° from a": 32}, "electron_density_of_states_mass_mₑ": 5.8, "effective_density_of_conduction_states_at_300_K_per_cm3": 3.5e+20, "conduction_bottom_at": "zone-boundary point k = (0, 0.5, 0)", "distance_to_the_next_conduction_band_of_its_spin_eV": 0.05, "hole_mass_mₑ": "over 50", "hole_masses_by_direction_mₑ": {"at 14° from c": "over 50", "at 14° from the normal to the bc plane": "over 50", "along b": "over 50"}, "hole_density_of_states_mass_mₑ": 24, "effective_density_of_valence_states_at_300_K_per_cm3": 3e+21, "valence_top_at": "zone-boundary point k = (0, 0, 0.5)", "distance_to_the_next_valence_band_of_its_spin_eV": 0.0}, "ground_state": {"method": "r²SCAN+U+rVV10", "program": "dft", "energy_above_hull_meV_per_atom": 89, "magnetic_order": "antiferromagnetic"}, "notes_on_the_results": {"notes": ["Holes, whose edge lies at the zone-boundary point k = (0, 0, 0.5): 59 mₑ at 14° from c, 110 at 14° from the normal to the bc plane and 140 along b, with a harmonic mean of 90. Their density-of-states mass, with all bands and valleys, is 24.1 mₑ. At the edge's own wavevector, the next band of its spin lies 0.05 eV lower. Among the states within 0.1 eV of the edge, that vertical distance falls to zero.", "HSE06 puts the valence top at zone-boundary point k = (0.5, 0.5, 0), so the holes' masses may differ from these."], "on_the_method": {"known_error": "We have no test on magnets or on bands as narrow as its electrons' and holes', whose masses depend strongly on the functional and the U, and whose real carriers often hop as small polarons."}}, "run_times": {"this_property": ["r²SCAN+U+rVV10 single point with band energies, 5 runs (60 atoms, 72 k-points, spin-polarised): from 61 s (bands at 33 k-points) to 2.6 min (bands at 320 k-points) on 16 vCPUs (AMD EPYC), summing to 8.6 min.", "BoltzTraP2, band interpolation and Boltzmann transport (60 atoms, 18 bands, 329 irreducible k-points): 6 s on 4 vCPUs (AMD EPYC).", "Together these used 2.3 vCPU-hours."]}}